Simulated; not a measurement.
{"formula": "SiC", "space_group": "R3m", "property": "piezoelectric response", "method": {"name": "r²SCAN, from the Berry phases and stresses of strained cells, the Born charges and the vibrations at Γ, at 0 K", "program": "dft", "known_error": "In our tests of r²SCAN on three crystals like wurtzite, d₃₃ was 2 to 20% from the measured one, and a soft crystal's coefficients, or those whose electrons' and atoms' parts largely cancel, can be much further off."}, "notes": ["The coefficients are the independent ones of one domain, in Voigt's notation, with x along a and y in the plane of a and b. e is for a held strain, and d for a free crystal. Both change sign in the inverted crystal.", "The remaining notes are on the crystal's structure and ground state.", "The gap in r²SCAN is typically 20 to 30% too narrow, by our tests."], "caution": "Some of these results are doubtful; see the notes after them.", "values": {"largest_longitudinal_e_C_per_m2": 0.06, "largest_longitudinal_d_pC_per_N": 0.1, "largest_shear_d_pC_per_N": 0.1, "size_of_hydrostatic_d_pC_per_N": 0.0, "largest_longitudinal_g_mV_m_per_N": 1.1, "largest_thickness_coupling_k2_percent": 0.0, "largest_shear_thickness_coupling_k2_percent": 0.0, "largest_clamped_film_e31f_C_per_m2": 0.02, "largest_harvesting_figure_GPa": 0.0, "e_C_per_m2": {"e15": 0.02, "e22": 0.0, "e31": -0.01, "e33": 0.06}, "d_pC_per_N": {"d15": 0.1, "d22": 0.0, "d31": 0.0, "d33": 0.1}, "elastic_constants_GPa": {"C11": 524, "C12": 110, "C13": 51.8, "C33": 576, "C44": 174, "C14": 5.0}}, "structure": {"cell": {"a": 3.078, "c": 83.093}, "sites": [["Si", "3a", 0, 0, 0], ["Si", "3a", 0, 0, 0.0606], ["Si", "3a", 0, 0, 0.1213], ["Si", "3a", 0, 0, 0.2424], ["Si", "3a", 0, 0, 0.3031], ["Si", "3a", 0, 0, 0.4243], ["Si", "3a", 0, 0, 0.5152], ["Si", "3a", 0, 0, 0.6061], ["Si", "3a", 0, 0, 0.697], ["Si", "3a", 0, 0, 0.8182], ["Si", "3a", 0, 0, 0.8788], ["C", "3a", 0, 0, 0.0227], ["C", "3a", 0, 0, 0.0833], ["C", "3a", 0, 0, 0.144], ["C", "3a", 0, 0, 0.2652], ["C", "3a", 0, 0, 0.3258], ["C", "3a", 0, 0, 0.4471], ["C", "3a", 0, 0, 0.538], ["C", "3a", 0, 0, 0.6289], ["C", "3a", 0, 0, 0.7198], ["C", "3a", 0, 0, 0.8409], ["C", "3a", 0, 0, 0.9016]], "relaxed_in": "r²SCAN", "starting_structure": "a calculated one from the Materials Project"}, "ground_state": {"method": "r²SCAN", "program": "dft", "energy_above_hull_meV_per_atom": 0, "magnetic_order": "none"}, "notes_on_the_results": {"notes": ["The longitudinal e is largest in size along c, at +0.06 C/m². Of that, −0.94 comes from the electrons with the atoms held, and +1.00 from the atoms' shifts, which follow the vibration at 789 cm⁻¹ (70% C and 30% Si, by kinetic energy).", "A plate's most nearly longitudinal thickness vibration has a coupling k² of under 0.1%, however the plate is cut. A shear thickness vibration's k² is under 0.1% in any cut.", "In a film that its substrate holds in the plane, the transverse coefficient e₃₁,f, which is the charge on its faces for a stretch in the plane, is up to 0.02 C/m² in size, with the film's normal along (x, y, z) = (0.00, −0.18, 0.98). The harvesting figure e₃₁,f²/ε is under 0.1 GPa.", "In size, the largest longitudinal d is 0.1 pC/N, along c. The largest voltage coefficient g of a plate with electrodes on its faces, which is d over the free crystal's permittivity, both along its normal, is 1.1 mV m/N, along c. The largest shear coefficient of any cut is 0.1 pC/N in size, with the field along a, and the shear in a plane that contains the field. The hydrostatic coefficient, which is the polarisation that an equal pressure on all sides gives, is 0.0 pC/N in size. For a field along the polar axis, in whichever sense gives the larger result, the least of the three principal strain coefficients is 0.0 pC/N. That is no further from zero than its error of 0.8 pC/N, so its sign isn't settled.", "No total e here reaches 0.1 C/m², and two programs' values can differ by 0.02 C/m², so e and the figures that follow from it are rough."]}, "run_times": {"this_property": ["r²SCAN DFPT Γ-point phonons, permittivity and Born charges with their ground state (22 atoms, 64 k-points, further k-points of its own for the field's response): 52 s on 16 vCPUs (AMD EPYC).", "r²SCAN single point with Berry-phase polarisation, 5 runs (22 atoms, 8×8×8 k-mesh): 11 to 24 s each on 16 vCPUs (AMD EPYC), summing to 91 s.", "Together these used 38 vCPU-minutes."]}}